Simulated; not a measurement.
{"film": "amorphous In–Ga oxide (In:Ga = 1:1)", "defect": "one added H", "series": "Added H atoms in amorphous In–Ga oxide (In:Ga = 1:1), from site to site", "method": "Plane-wave PAW DFT in our DFT code, at the one k-point (¼, ¼, ¼) and at the film's own fixed lattice. r²SCAN found the structures, with the middle of a smooth cutoff at 330 eV in the searches and then at 540 eV. HSE06, DD-PBE0 and HISS are single points at those structures, at 510 eV. DD-PBE0 has 1/ε∞ = 0.275 of exact exchange, by the film's calculated ε∞, and HISS is a double range-separated hybrid. An even number of electrons was relaxed without spin, and then tested for a lower magnetic state in r²SCAN, but in the hybrids only at saddles with a narrow gap. \"HSE06, relaxed\" is no single point, but has each structure converged again in HSE06. At each charge DFT relaxed starting structures about the site, and for a full shell that stayed there a learned potential proposed more. The lowest form at the site was taken, which needn't be the lowest in the cell. Where hops were searched, it then settled, step by step, into any lower minimum that it reaches with its electrons kept, either over less than 0.2 eV or, if that minimum is no hop away, by a way no higher than its lowest hop. Values are for the settled form unless they say otherwise. H was searched throughout one sphere, of radius 3.5 Å about an O, so its forms lie at different places. At +1 it's a hydroxyl. At −1 it was searched as H⁻ on metal, and separately as a hydroxyl beside two electrons that metals trap within 4.2 Å of the H, and a level takes the lower of those in each method unless it says otherwise. That second search mostly began by drawing two metals together as the O between them made way. It had no learned potential, hops or settling, so how fast its form arises is unknown, and charge 0 wasn't started from it. A hop moves an O or H by over 1.5 Å to another site, or changes what an H is bonded to. It keeps any trapped electrons at every minimum and saddle on its way, and in r²SCAN has a barrier back of at least 0.15 eV. Its barrier is r²SCAN's highest saddle over the start, with no zero-point energy or correction for images. Where it has several, those within 0.1 eV of that one were tested too, and some lower ones, as where its prefactor is large. Its rate adds the waiting time over any of them that lengthens the wait by a quarter or more in some method. An untested one may still be the slowest. A rate is along that one way, and counts no time in any minimum but the start. A hop's end may fall further. A single hop may be undone, so these aren't the activation energies of diffusion. Climbing-image nudged elastic bands (NEBs) ran towards the likeliest neighbouring minima. A saddle was sought at each hump, and any that converged was relaxed down both sides, until saddles, or NEBs with no hump, joined the two ends, or a few rounds had run. The lowest hops found are given, with each sort of end in turn. Rates are from harmonic transition-state theory with quantum modes and no thermal expansion, times Skodje and Truhlar's tunnelling factor for a parabolic barrier. A prefactor is one saddle's rate divided by exp(−barrier/kT), so it includes the zero-point energy, which the barrier leaves out. Every method's rate has r²SCAN's prefactor, in which any other mode within 15 cm⁻¹ of zero counts as 15. The modes are the whole cell's, at the lower cutoff. Structures and charges are r²SCAN's. In, Ga and Zn count as bonded to O within 2.65, 2.35 and 2.5 Å, and to H within 2.45, 2.2 and 2.25. A bond to O is broken or made if it passes that by 0.15 Å on both sides. Coordinates are in Å from the O, the vacant site, the H or the middle of two H.", "film's_making": "The film is modelled by 8 cubic, periodic and stoichiometric cells of 180 atoms, with no surface and no hydrogen of their own. A learned potential cooled each from a melt, at 10 K/ps from 1,900 to 700 K, at no pressure. r²SCAN relaxed the cells to zero pressure, though a cube keeps a shear stress of about 1 GPa, and aged them: it put a vacancy (neutral, and +2) or a proton at each O, or a hydride beside each metal atom, relaxed, undid that and relaxed again, and kept any form that was over 0.04 eV lower with no O–O or metal–metal bond. A wider search can still find lower ones. A sputtered or ALD film isn't made so, and its structure may differ.", "known_errors": "At 34 sites r²SCAN's search was repeated with twice the effort and another seed. Of their 50 lowest barriers, 37 stayed within 0.05 eV. The rest moved by a median of 24%, and three several-fold, mostly as the defect began in another form. At the full cutoff and with opposite finite differences, 12 hops' r²SCAN prefactors moved by 0.08 of a decade (root mean square; 20%), but the harmonic approximation itself wasn't tested. Converged again in cells eight times as large, in r²SCAN at the lower cutoff, 61 barriers moved by 0.10 eV (root mean square; 12% of their mean), and most where the defect rearranges the film widely. Nine more had saddles whose filled level lay over r²SCAN's conduction edge or within 0.3 eV of it, and at least four of those ionised. Even with their electrons kept at the defect, the nine fell by 25% on average (17% in HSE06 at those structures), and two by over 75%. At the same structures, 31 r²SCAN barriers differed in VASP by 0.05 eV (root mean square; 6%). Against the RPA at the same structures, 36 barriers of defects with H were on average 12% lower in r²SCAN, and 7 to 8% in HSE06 and DD-PBE0, while HISS's scattered by 12%. For 24 of bare vacancies, the root mean square difference was 5% in HSE06 and DD-PBE0, 10% in r²SCAN and 14% in HISS. ", "lab_check": "We found no measurement of single hops in a film, or of H⁻'s, so only H⁺'s long-range diffusion was tested. For H⁺ in crystalline In₂O₃, HSE06's diffusivity at 450 °C was 6 times the measured one, within our bar of 30 times, but its activation energy was 44% (0.21 eV) too high, which misses our bar of 25%. In amorphous InGaZnO₄, HSE06's diffusivity (a geometric mean of eight cells) was off from four measured ones by a factor of 12 (from the logarithms' root mean square), within the bar of 30, being about 12 times too low at 100 °C and 19 times too high at 400. Its activation energy was 54% (0.44 eV) over the slope through those four, which misses the bar of 25%, and the other methods' were 46 to 68% over. The search was widened after the first comparison, in which HSE06 had a factor of 14 and 61%. The four are from one study, by way of a later paper's figure, of films rich in H whose ratio we took to be 1:1:1, and don't lie on one line: deuterium's slope up to 200 °C is 0.89 eV, and H's from 300 °C is 1.29. In crystalline ZnO, where we set no bar as measured slopes disagree, HSE06's diffusivity at 300 °C was about 85 times two measured ones, which traps may lower. Models of films' anneals and transistors' drift that were built on like calculations have missed their tests against measurements.", "cell": {"atoms": "In36 Ga36 O108", "side_Å": 13.21, "film's_density_g/cm³": 6.02}, "site": "cell 2, site 102, an O that was chosen at random, apart from its cell's others, but its defect then led to a lower form of the cell, in which it needn't be a typical one", "charges": [{"charge": "+1", "start": {"hydrogen_is": "a hydroxyl", "hydrogen": [{"nearest_O_Å": 1.022, "next_O_Å": 1.5, "between_those_O_Å": 2.51, "nearest_O's_metals": "Ga at 1.94 Å (5 O), In at 2.18 Å (6 O), In at 2.54 Å (6 O)", "Bader_charge_e": 0.63}]}, "search": "33 relaxations at neighbouring places, 46 NEBs and 63 saddles", "hops": [{"hop": "the proton moves to another O", "saddles_on_the_way": 2, "H_moves_Å": [1.69], "film's_change": {"furthest_move": "In by 0.52 Å", "move_over_0.5_Å": "1 In", "bonds_broken": "1 Ga–O", "bonds_made": "3 In–O"}, "saddle": {"its_unstable_mode_moves_most": "H", "hydrogen": [{"nearest_O_Å": 1.204, "next_O_Å": 1.24, "between_those_O_Å": 2.44, "nearest_O's_metals": "Ga at 2.06 Å (5 O), In at 2.15 Å (6 O), In at 2.18 Å (4 O)", "Bader_charge_e": 0.62}], "atoms_within_3.5_Å_of_the_moving_H_xyz": "H 0.00 0.00 0.00; O 0.12 -0.66 1.00; O -0.14 0.55 -1.10; In -1.95 -1.18 0.70; O -1.95 1.24 1.05; In 1.89 0.51 -1.62; Ga -0.57 -0.87 -2.39; In 0.58 0.75 2.58; O -1.37 -2.08 -1.29; Ga 1.73 -1.94 1.10; O 2.55 -1.41 -0.55; O 0.83 2.60 1.79; Ga -0.70 2.58 -1.90; O 1.15 -0.94 -3.02; O 2.15 -0.60 2.58", "imaginary_wavenumber_cm⁻¹": 758}, "end": {"hydrogen_is": "a hydroxyl", "hydrogen": [{"nearest_O_Å": 0.99, "next_O_Å": 1.77, "between_those_O_Å": 2.73, "nearest_O's_metals": "Ga at 2.05 Å (5 O), In at 2.18 Å (6 O), In at 2.51 Å (5 O)", "Bader_charge_e": 0.6}]}, "end_over_the_start_eV": {"r²SCAN": 0.37, "HSE06": 0.36, "DD-PBE0": 0.35, "HISS": 0.32, "HSE06, relaxed": 0.35}, "barrier_eV": {"r²SCAN": 0.57, "HSE06": 0.56, "DD-PBE0": 0.56, "HISS": 0.56, "HSE06, relaxed": 0.56}, "barrier's_range_across_methods": {"eV": 0.01, "percent_of_their_mean": 2}, "zero-point_change_eV": -0.1, "rates": {"100 °C": {"prefactor_THz": 320.0, "log10_of_the_rate_per_second": {"r²SCAN": 6.8, "HSE06": 6.9, "DD-PBE0": 6.9, "HISS": 6.9, "HSE06, relaxed": 7.0}, "range_in_decades": 0.1, "H's_rate_over_D's": 3.4}, "250 °C": {"prefactor_THz": 130.0, "log10_of_the_rate_per_second": {"r²SCAN": 8.7, "HSE06": 8.7, "DD-PBE0": 8.7, "HISS": 8.7, "HSE06, relaxed": 8.7}, "range_in_decades": 0.1, "H's_rate_over_D's": 2.4}, "400 °C": {"prefactor_THz": 83.0, "log10_of_the_rate_per_second": {"r²SCAN": 9.7, "HSE06": 9.7, "DD-PBE0": 9.7, "HISS": 9.7, "HSE06, relaxed": 9.7}, "range_in_decades": 0.1, "H's_rate_over_D's": 1.9}}}, {"hop": "the proton moves to another O", "saddles_on_the_way": 5, "H_moves_Å": [3.72], "film's_change": {"furthest_move": "In by 0.75 Å", "move_over_0.5_Å": "1 In and 1 O", "bonds_broken": "2 In–O", "bonds_made": "2 In–O"}, "saddle": {"its_unstable_mode_moves_most": "H", "hydrogen": [{"nearest_O_Å": 1.005, "next_O_Å": 1.55, "between_those_O_Å": 2.42, "nearest_O's_metals": "Ga at 1.97 Å (5 O), Ga at 1.97 Å (5 O), In at 2.17 Å (6 O)", "Bader_charge_e": 0.63}], "atoms_within_3.5_Å_of_the_moving_H_xyz": "H 0.00 0.00 0.00; O 0.04 0.92 -0.40; O -0.92 -0.94 0.82; Ga -1.84 1.08 0.15; In 0.85 -1.64 1.66; Ga 1.36 2.31 0.07; In -0.02 0.94 -2.57; O 2.49 -1.07 0.45; Ga -1.36 -2.46 -0.17; O -2.10 0.81 -1.81; O -1.34 2.05 1.62; O 1.99 1.49 1.61; O 0.29 -2.86 -0.78; O 1.13 -0.82 -2.68; O 1.91 1.84 -1.76; In 2.84 -0.14 -1.57", "imaginary_wavenumber_cm⁻¹": 110}, "end": {"hydrogen_is": "a hydroxyl", "hydrogen": [{"nearest_O_Å": 0.984, "next_O_Å": 1.79, "between_those_O_Å": 2.73, "nearest_O's_metals": "Ga at 1.97 Å (5 O), Ga at 1.97 Å (5 O), In at 2.21 Å (6 O)", "Bader_charge_e": 0.6}]}, "end_over_the_start_eV": {"r²SCAN": 0.62, "HSE06": 0.64, "DD-PBE0": 0.65, "HISS": 0.69, "HSE06, relaxed": 0.64}, "barrier_eV": {"r²SCAN": 0.83, "HSE06": 0.81, "DD-PBE0": 0.82, "HISS": 0.84, "HSE06, relaxed": 0.8}, "barrier's_range_across_methods": {"eV": 0.04, "percent_of_their_mean": 5}, "zero-point_change_eV": -0.02, "rates": {"100 °C": {"prefactor_THz": 5.7, "log10_of_the_rate_per_second": {"r²SCAN": 1.5, "HSE06": 1.8, "DD-PBE0": 1.8, "HISS": 1.4, "HSE06, relaxed": 1.9}, "range_in_decades": 0.5, "H's_rate_over_D's": 1.1}, "250 °C": {"prefactor_THz": 5.7, "log10_of_the_rate_per_second": {"r²SCAN": 4.8, "HSE06": 5.0, "DD-PBE0": 4.9, "HISS": 4.6, "HSE06, relaxed": 5.0}, "range_in_decades": 0.4, "H's_rate_over_D's": 1.0}, "400 °C": {"prefactor_THz": 5.7, "log10_of_the_rate_per_second": {"r²SCAN": 6.5, "HSE06": 6.7, "DD-PBE0": 6.7, "HISS": 6.5, "HSE06, relaxed": 6.8}, "range_in_decades": 0.3, "H's_rate_over_D's": 1.0}}}, {"hop": "the proton moves to another O", "saddles_on_the_way": 2, "H_moves_Å": [4.11], "film's_change": {"furthest_move": "In by 0.51 Å", "move_over_0.5_Å": "1 In", "bonds_broken": "1 In–O", "bonds_made": "1 In–O"}, "saddle": {"its_unstable_mode_moves_most": "H", "hydrogen": [{"nearest_O_Å": 1.012, "next_O_Å": 1.55, "between_those_O_Å": 2.48, "nearest_O's_metals": "In at 2.12 Å (5 O), In at 2.19 Å (6 O)", "Bader_charge_e": 0.58}], "atoms_within_3.5_Å_of_the_moving_H_xyz": "H 0.00 0.00 0.00; O 0.14 0.78 0.63; O 0.24 -0.64 -1.39; In 1.00 1.38 -1.30; In -1.73 -1.08 0.91; O -2.53 -0.50 -0.91; Ga -1.22 -0.52 -2.57; In 2.68 -1.24 0.12; O -0.69 -2.90 0.26; O -0.61 -1.19 2.69; In -0.64 2.20 2.01; O 2.95 0.64 -0.63; O 1.90 -1.62 1.97; O -0.99 2.16 -2.20", "imaginary_wavenumber_cm⁻¹": 81}, "end": {"hydrogen_is": "a hydroxyl", "hydrogen": [{"nearest_O_Å": 0.967, "next_O_Å": 2.34, "between_those_O_Å": 2.86, "nearest_O's_metals": "In at 2.24 Å (6 O), In at 2.25 Å (6 O), In at 2.25 Å (6 O)", "Bader_charge_e": 0.55}]}, "end_over_the_start_eV": {"r²SCAN": 0.43, "HSE06": 0.48, "DD-PBE0": 0.49, "HISS": 0.56, "HSE06, relaxed": 0.47}, "barrier_eV": {"r²SCAN": 1.19, "HSE06": 1.19, "DD-PBE0": 1.2, "HISS": 1.22, "HSE06, relaxed": 1.19}, "barrier's_range_across_methods": {"eV": 0.03, "percent_of_their_mean": 3}, "zero-point_change_eV": -0.04, "rates": {"100 °C": {"prefactor_THz": 20.0, "log10_of_the_rate_per_second": {"r²SCAN": -2.7, "HSE06": -2.8, "DD-PBE0": -2.9, "HISS": -3.2, "HSE06, relaxed": -2.8}, "range_in_decades": 0.5, "H's_rate_over_D's": 1.1}, "250 °C": {"prefactor_THz": 18.0, "log10_of_the_rate_per_second": {"r²SCAN": 1.8, "HSE06": 1.8, "DD-PBE0": 1.7, "HISS": 1.5, "HSE06, relaxed": 1.8}, "range_in_decades": 0.3, "H's_rate_over_D's": 1.1}, "400 °C": {"prefactor_THz": 17.0, "log10_of_the_rate_per_second": {"r²SCAN": 4.3, "HSE06": 4.3, "DD-PBE0": 4.3, "HISS": 4.1, "HSE06, relaxed": 4.3}, "range_in_decades": 0.3, "H's_rate_over_D's": 1.0}}}], "notes": ["It also shifts to and from a neighbouring place, over less than 0.2 eV and with too low a barrier back to count as a hop."]}, {"charge": "−1", "start": {"hydrogen_is": "H on metal", "hydrogen": [{"nearest_O_Å": 2.341, "its_metals": "In at 1.78 Å (5 O), Ga at 2.05 Å (4 O), In at 2.30 Å (4 O)", "Bader_charge_e": -0.45}]}, "search": "22 relaxations at neighbouring places, 12 NEBs and 18 saddles", "ionising": "It can give electrons to the conduction band, as it becomes a hydroxyl. In r²SCAN the lowest such way found has its top 0.84 eV over the start. That is only an upper bound, and has no rate, since the band lies well over its true edge at this k-point. That way is lower than any hop that was found at this charge, so in r²SCAN it would probably ionise first.", "hops": [{"hop": "H moves among the metals", "saddles_on_the_way": 1, "H_moves_Å": [3.49], "film's_change": {"furthest_move": "O by 0.57 Å", "move_over_0.5_Å": "1 O", "bonds_made": "1 In–O"}, "saddle": {"its_unstable_mode_moves_most": "H", "hydrogen": [{"nearest_O_Å": 2.149, "its_metals": "Ga at 1.56 Å (4 O)", "Bader_charge_e": -0.4}], "atoms_within_3.5_Å_of_the_moving_H_xyz": "H 0.00 0.00 0.00; Ga 1.15 -0.08 1.05; O -1.88 0.88 -0.55; O -0.38 -0.39 2.30; O 2.24 0.55 -0.54; O -0.01 -0.47 -2.35; Ga 1.15 1.04 -1.99; Ga -1.89 -0.46 -1.85; In -2.30 0.18 1.41; In 0.58 -2.49 -1.17; Ga -1.02 2.63 -0.26; O 2.09 -1.73 0.84; O -1.49 -2.27 -1.17; O -0.18 2.35 -1.97; O -1.85 2.34 1.56; O 2.37 0.69 2.33", "imaginary_wavenumber_cm⁻¹": 369}, "end": {"hydrogen_is": "H on metal", "hydrogen": [{"nearest_O_Å": 2.388, "its_metals": "Ga at 1.62 Å (4 O), Ga at 1.91 Å (5 O)", "Bader_charge_e": -0.45}]}, "end_over_the_start_eV": {"r²SCAN": -0.05, "HSE06": -0.02, "DD-PBE0": -0.01, "HISS": 0.0, "HSE06, relaxed": -0.04}, "barrier_eV": {"r²SCAN": 0.86, "HSE06": 0.9, "DD-PBE0": 0.92, "HISS": 1.0, "HSE06, relaxed": 0.89}, "barrier's_range_across_methods": {"eV": 0.14, "percent_of_their_mean": 16}, "zero-point_change_eV": -0.02, "rates": {"100 °C": {"prefactor_THz": 14.0, "log10_of_the_rate_per_second": {"r²SCAN": 1.6, "HSE06": 1.0, "DD-PBE0": 0.8, "HISS": -0.3, "HSE06, relaxed": 1.1}, "range_in_decades": 1.9, "H's_rate_over_D's": 1.2}, "250 °C": {"prefactor_THz": 15.0, "log10_of_the_rate_per_second": {"r²SCAN": 4.9, "HSE06": 4.5, "DD-PBE0": 4.3, "HISS": 3.5, "HSE06, relaxed": 4.6}, "range_in_decades": 1.4, "H's_rate_over_D's": 1.2}, "400 °C": {"prefactor_THz": 15.0, "log10_of_the_rate_per_second": {"r²SCAN": 6.8, "HSE06": 6.4, "DD-PBE0": 6.3, "HISS": 5.7, "HSE06, relaxed": 6.5}, "range_in_decades": 1.1, "H's_rate_over_D's": 1.2}}}, {"hop": "H moves among the metals", "saddles_on_the_way": 1, "H_moves_Å": [4.05], "film's_change": {"furthest_move": "O by 0.49 Å", "bonds_broken": "1 In–O and 1 Ga–O", "bonds_made": "1 In–O"}, "saddle": {"its_unstable_mode_moves_most": "H", "hydrogen": [{"nearest_O_Å": 2.246, "its_metals": "In at 1.86 Å (4 O), Ga at 1.99 Å (4 O)", "Bader_charge_e": -0.42}], "atoms_within_3.5_Å_of_the_moving_H_xyz": "H 0.00 0.00 0.00; In 1.17 1.36 -0.50; Ga -1.12 0.38 -1.61; O 2.16 -0.58 0.26; O -0.49 0.12 2.22; O -0.89 2.00 -0.67; Ga 1.07 -0.96 1.85; O -2.04 -0.97 -0.71; O 0.55 0.15 -2.38; In -2.38 0.04 1.34; O 0.34 -2.61 1.36; In 1.76 -1.63 -1.96; In -1.32 -2.89 0.08; O 0.09 -3.04 -1.72", "imaginary_wavenumber_cm⁻¹": 102}, "end": {"hydrogen_is": "H on metal", "hydrogen": [{"nearest_O_Å": 2.332, "its_metals": "In at 1.76 Å (5 O), In at 2.45 Å (5 O)", "Bader_charge_e": -0.39}]}, "end_over_the_start_eV": {"r²SCAN": 1.11, "HSE06": 1.01, "DD-PBE0": 1.0, "HISS": 0.96, "HSE06, relaxed": 0.99}, "barrier_eV": {"r²SCAN": 1.46, "HSE06": 1.44, "DD-PBE0": 1.46, "HISS": 1.57, "HSE06, relaxed": 1.43}, "barrier's_range_across_methods": {"eV": 0.14, "percent_of_their_mean": 9}, "zero-point_change_eV": -0.01, "rates": {"100 °C": {"prefactor_THz": 8.5, "log10_of_the_rate_per_second": {"r²SCAN": -6.8, "HSE06": -6.5, "DD-PBE0": -6.8, "HISS": -8.2, "HSE06, relaxed": -6.4}, "range_in_decades": 1.9, "H's_rate_over_D's": 1.1}, "250 °C": {"prefactor_THz": 8.8, "log10_of_the_rate_per_second": {"r²SCAN": -1.2, "HSE06": -0.9, "DD-PBE0": -1.1, "HISS": -2.2, "HSE06, relaxed": -0.8}, "range_in_decades": 1.3, "H's_rate_over_D's": 1.1}, "400 °C": {"prefactor_THz": 8.9, "log10_of_the_rate_per_second": {"r²SCAN": 2.0, "HSE06": 2.2, "DD-PBE0": 2.0, "HISS": 1.2, "HSE06, relaxed": 2.2}, "range_in_decades": 1.0, "H's_rate_over_D's": 1.1}}}]}], "note_on_the_runs": "A run of rough relaxations has up to four, with the time of all and the steps of the longest.", "run_times": ["rough r²SCAN relaxations of a search, in our DFT code, 35 runs (181 atoms): 101 to 838 s each on 8 vCPUs (AMD EPYC, Intel Xeon).", "rough r²SCAN bands, with their saddles and descents, in our DFT code, 123 runs (181 atoms): 183 to 2,610 s each on 8 vCPUs (AMD EPYC, Intel Xeon).", "r²SCAN saddle search and single point, in our DFT code, 6 runs (181 atoms): 231 to 457 s each on 8 vCPUs (AMD EPYC).", "single points in HSE06, DD-PBE0, HISS, with the search for lower states, in our DFT code, 10 runs (181 atoms): 41 to 69 s each on one H100.", "HSE06 saddle search and single point, in our DFT code, 5 runs (181 atoms): 31 to 36 s each on one H100.", "r²SCAN relaxation and single point, in our DFT code, 5 runs (181 atoms): 193 to 222 s each on 8 vCPUs (AMD EPYC).", "HSE06 relaxation and single point, in our DFT code, 5 runs (181 atoms): 24 to 34 s each on one H100.", "the whole cell's rough r²SCAN force constants, by finite differences, in our DFT code, 7 runs (181 atoms): 214 to 274 s each on one H100."]}